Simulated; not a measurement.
{"formula": "SrBiFeO4", "space_group": "P2_1/m", "property": "orbital make-up of the electronic states", "method": {"name": "r²SCAN+U (U = 2.5 eV on Fe), with Löwdin's projections of the states", "program": "our DFT code", "known_error": "In our tests on eleven compounds of Cr to Ni, VASP's U, which acts on other orbitals than our DFT code's, gave the d states 1 to 9 points more of the valence edge, in one made the lowest empty state another band's, and moved the d states' centre up by up to 0.4 eV and the anion's p down by up to 0.6 in the five where those were compared, while another choice of orbitals often changes a share by 10 to 60% of itself."}, "notes": ["Our DFT code projects the states on free atoms' orbitals, made orthogonal by Löwdin's method, and our own script averages over energy, so counts and shares are approximate.", "A shell's centre is the mean energy of the middle 80% of its filled states, over all its element's atoms, and its marks are the means around their 10% and 90% points. Its count includes its share of the bonds, so a formally empty shell has one too.", "What a shell has below the lowest energy that is counted, as in the 2s bands of N, O and F, is left out, so its count can be short.", "Energies are from the valence-band top, and states are counted down to −12 eV, or −17 for Bi 6s. A shell may have gaps between its marks, so its centre is a mean and needn't be a level. Weight in a distant band can pull a mark far out, and the centre too.", "The U lowers the filled states of the shell that it acts on and raises the empty ones, so these figures depend on its size.", "The shares of the highest filled and the lowest empty state are means over any states that are degenerate with them. Those within 0.3 eV can differ, since a flatter band nearby can outweigh that state.", "The rest of the states lies in shells that aren't named, such as most elements' outer s, or in no orbital, as between the atoms. Most metals' empty p shells aren't projected on, so their neighbours' counts and shares take in part of that weight.", "The empty d shell of Sr is projected on for the shares, and not for the counts.", "The d shell of Sr is wide enough to take in part of the neighbours' states, so its weight in the filled states can be too high.", "These states are calculated without spin–orbit coupling, which would split Bi 6p.", "The remaining notes are on the crystal's structure and ground state.", "In our tests on oxides, the gap in r²SCAN with a U missed measured ones by 0.5 eV on average, and was about as often too wide as too narrow.", "With spin–orbit coupling a gap in r²SCAN+U is usually too narrow, so it needn't be nearer the real one than the gap without.", "r²SCAN+U can choose the wrong magnetic order, or give one to a crystal that really has none."], "values": {"filled_shells": {"Bi 6s": {"electrons_per_atom": 1.6, "centre_eV": -8.47, "lower_mark_eV": -9.6, "upper_mark_eV": -1.6}, "Bi 6p": {"electrons_per_atom": 1.5, "centre_eV": -3.32, "lower_mark_eV": -5.0, "upper_mark_eV": -1.3}, "Fe 3d": {"electrons_per_atom": 5.7, "centre_eV": -4.85, "lower_mark_eV": -6.0, "upper_mark_eV": -1.0}, "O 2p": {"electrons_per_atom": 5.1, "centre_eV": -2.12, "lower_mark_eV": -4.4, "upper_mark_eV": -0.5}}, "shares_within_0.3_eV_of_the_valence_band_top_percent": {"O 2p": 76, "Fe 3d": 14, "Bi 6s": 3, "Bi 6p": 2, "Sr 4d": 2, "the rest": 3}, "shares_within_0.3_eV_of_the_conduction_band_bottom_percent": {"Fe 3d": 48, "Bi 6p": 28, "O 2p": 13, "Sr 4d": 3, "Bi 6s": 1, "the rest": 7}, "shares_of_the_highest_filled_state_percent": {"O 2p": 74, "Fe 3d": 15, "Bi 6s": 4, "Sr 4d": 3, "Bi 6p": 2, "the rest": 3}, "shares_of_the_lowest_empty_state_percent": {"Bi 6p": 48, "Fe 3d": 21, "O 2p": 18, "Sr 4d": 2, "Bi 6s": 1, "the rest": 11}}, "structure": {"cell": {"a": 6.15, "b": 5.893, "c": 7.201, "beta": 114.79}, "sites": [["Sr", "2e", 0.2186, 0.25, 0.4676], ["Bi", "2e", 0.3284, 0.25, 0.0424], ["Fe", "2e", 0.784, 0.25, 0.7933], ["O", "2e", -0.016, 0.25, 0.6635], ["O", "2e", 0.0016, 0.25, 0.0739], ["O", "4f", 0.4361, 0.504, 0.2728]], "relaxed_in": "r²SCAN+U (U = 2.5 eV on Fe)", "starting_structure": "a calculated one from the Alexandria database"}, "ground_state": {"method": "r²SCAN+U", "program": "our DFT code", "energy_above_hull_meV_per_atom": 107, "magnetic_order": "antiferromagnetic"}, "run_times": {"this_property": ["Our DFT code, r²SCAN+U single point with density of states, 2 runs (28 atoms, 60 k-points, 400-point k-mesh for the density of states, spin-polarised): 71 to 94 s each on 16 vCPUs (AMD EPYC).", "Of these, the runs added for the analysis of the shells (methods run: r²SCAN+U) used 25 vCPU-minutes.", "Of these, the runs added for the analysis of the band edges (methods run: r²SCAN+U) used 19 vCPU-minutes.", "A calculation may also rest on runs that weren't added for it."]}}